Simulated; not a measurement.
{"formula": "BaBi2O6", "space_group": "P-31m", "property": "band gap under pressure", "method": {"name": "r²SCAN, from cells of slightly less and more volume with the shape and atoms relaxed, at 0 K", "program": "dft", "known_error": "In our tests of r²SCAN on nine mostly stiff crystals without moments, the gap's dE/d ln V was on average 1.0 eV from the measured one and its dE/dP 7 meV per GPa, though a soft crystal's error per GPa can be many times that."}, "notes": ["The slopes leave out spin–orbit coupling, which can change them.", "The remaining notes are on the crystal's structure and ground state.", "The gap in r²SCAN is typically 20 to 30% too narrow, by our tests."], "caution": "The crystal's structure or ground state is in some doubt; see the notes after the results.", "structure": {"cell": {"a": 5.606, "c": 5.781}, "sites": [["Ba", "1a", 0, 0, 0], ["Bi", "2d", "1/3", "2/3", 0.5], ["O", "6k", 0.3804, 0, 0.295]], "relaxed_in": "r²SCAN", "starting_structure": "a calculated one, made by putting other elements into a structure from the Materials Project or the Crystallography Open Database and relaxing it with the learned potential PET-OMat"}, "values": {"gap_slope_with_pressure_meV_per_GPa": 32.0, "gap_slope_with_log_volume_eV": -2.24, "least_direct_gap_slope_with_log_volume_eV": -1.86, "hydrostatic_bulk_modulus_GPa": 70.1}, "ground_state": {"method": "r²SCAN", "program": "dft", "energy_above_hull_meV_per_atom": 0, "band_gap_eV": 1.92, "band_gap_with_spin_orbit_eV": 1.95, "magnetic_order": "none"}, "notes_on_the_results": {"notes": ["With 2% less and more volume (steps of 0.02 in ln V), and the shape and atoms relaxed, the pressure changes by +1.45 and −1.35 GPa, which is a bulk modulus of 70.1 GPa. Each 1% of volume changes a by 0.16% and c by 0.68%.", "The r²SCAN gap changes by +44 meV when squeezed and by −46 meV when stretched, so dE/d ln V is −2.24 eV and dE/dP is 32.0 meV per GPa.", "The least direct gap changes by +36 meV when squeezed and by −39 meV when stretched, so its dE/d ln V is −1.86 eV and its dE/dP is 26.5 meV per GPa.", "The remaining notes are on the crystal's structure and ground state.", "Learned potentials relaxed some other structures of this formula and put them higher, and DFT didn't calculate them, so one may still be lower."]}, "run_times": {"this_property": ["r²SCAN relaxation in a fixed cell, 7 runs (9 atoms, 7×7×7 k-mesh): from 3 s to 8 s (both of those: 1 step) on 16 vCPUs (AMD EPYC), summing to 42 s.", "r²SCAN single point with band energies, 3 runs (9 atoms, 4×4×4 k-mesh): from 6 s to 7 s (both of those: bands at 39 k-points) on 4 vCPUs, summing to 20 s.", "Together these used 13 vCPU-minutes."]}}